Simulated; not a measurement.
{"material": "amorphous SiO₂/largely crystalline HfO₂ with an oxide layer of 50% Ca and 50% Y", "family": "dipole layers between amorphous silica and largely crystalline hafnia", "design": {"dopant": "Ca", "codopant": "Y", "share": 50}, "added_cations_1e14_per_cm2": {"Ca": 3.63, "Y": 3.63}, "method": "Learned potentials made this structure. NEP89 quenched the two films, and PET-MAD relaxed them, and then, with every mass set to 25 u, melted the middle of the stack at 5000 K, held it at 3200 K for 4.5 ps, cooled it to 1400 K in 9 ps and then to 100 K, and relaxed it. r²SCAN at 500 eV (PAW, Γ point, dipole correction) then relaxed it for up to 12 steps, towards 0.12 eV/Å. Atoms tagged 0 stayed where the potentials put them, and those tagged 2 moved as one body. The undoped stacks' and crystalline oxides' values were calculated beforehand in the DFT code, with the same PAW files. A threshold shift is the vacuum step of a blank, which is the same stack with a layer of HfO₂, less this stack's.", "check_against_measurements": "This method missed its check: for six elements, differences between mean shifts were 0.32 V off, where 0.25 was allowed and predicting no change gives 0.44. That supports a large change's direction, and not its size. The other quantities are unchecked. No measured shift was compared for Ca. Measured with Y alone, in other stacks: −0.14 V for 0.1 nm of its oxide, and −0.22 V for 0.7 nm (Zheng et al., IEEE Transactions on Electron Devices, 2022).", "limits": "There is no silicon channel, gate metal or fixed charge, and the layer was put at the interface by hand. The potentials have no explicit long-range electrostatics. PET-MAD's energies favour large dipoles more than r²SCAN's do, so it probably exaggerates differences between layers. The slab's free faces can set its gap. The melt's height is fixed by an assumed volume for each oxide, which the added thickness mostly repeats.", "note": "This is one small glass. Its step scatters from glass to glass by 0.6 to 1.2 V, depending on the layer, so only the mean of many is a prediction. A state's shares are as the DFT code divides it among the atoms, and another division would give other shares.", "zero_of_the_shifts": "The blank only adds HfO₂ to HfO₂, which should shift nothing, yet its vacuum step lies 0.26 ± 0.05 V from that of the stack with no layer, for an unknown cause. So the zero of these shifts is unsure by about that much, and those from the blank were mostly more negative than the measured ones.", "threshold_shift_of_all_cells_V": {"mean": -0.735, "standard_error": 0.08, "cells": 128, "mean_from_the_stack_with_no_layer": -0.47}, "r2SCAN": {"vacuum_step_hafnia_less_silica_eV": -0.906, "slab_gap_eV": 3.637, "highest_filled_state_shares": {"O": 0.93, "Si": 0.0, "Hf": 0.01, "Y": 0.02, "Ca": 0.04}, "lowest_empty_state_shares": {"O": 0.39, "Si": 0.0, "Hf": 0.61, "Y": 0.0, "Ca": 0.0}, "threshold_shift_V": 0.132, "largest_force_left_eV_per_angstrom": 0.108, "dopants": {"Ca": {"effective_coordination_number": 4.53, "oxygen_bond_angstrom": 2.363, "share_of_its_oxygens_on_Si": 0.53, "share_of_its_oxygens_on_Hf": 0.47}, "Y": {"effective_coordination_number": 5.02, "oxygen_bond_angstrom": 2.266, "share_of_its_oxygens_on_Si": 0.58, "share_of_its_oxygens_on_Hf": 0.37}}, "Si_O_Si_bridges": 40, "oxygens_on_one_Si": 16, "O_O_bonds": 0}, "structure_from_the_learned_potentials": {"cell_angstrom": [10.5, 10.5, 29.0], "elements": "O O O O O O Si O O O O Si O Si O O O O O O Si Si O O O Si O O Si Si O O Si O O O Si Si O O O Si O Si O Si O O O O O Si Si Si O O Si Si O Si O Si O Si O O O Si O O O Si O O O Hf O O O Hf Hf Hf O O O Hf Hf O O O O O O O O O O O Hf O O Hf O Hf O Hf O O Hf Hf O O Hf O O Hf Hf Hf O O O O O Hf Hf Hf O O O O O O Hf O O O Hf Hf O O Hf Hf O O Y Y O O O Y Ca O Ca Y O O O O Ca Ca O O", "tags": "100011010110110101000100011010111101001101001011100110001101101100100010121122221211212212122221111112212112212121122112222121111212211211122212111111111111111111", "positions_angstrom": [[5.715, 8.688, 14.298], [0.661, 9.747, 8.188], [6.392, 0.08, 5.924], [7.056, 6.276, 7.813], [1.8, 4.287, 14.867], [6.642, 4.769, 9.94], [3.548, 4.322, 8.435], [1.587, 9.391, 10.788], [1.014, 5.761, 5.566], [8.927, 5.595, 9.756], [1.922, 9.241, 17.693], [2.032, 4.522, 5.864], [3.795, 8.252, 16.451], [7.701, 9.213, 9.619], [0.21, 8.219, 6.07], [8.792, 2.364, 9.522], [8.786, 9.761, 6.913], [3.57, 5.101, 9.855], [6.623, 9.384, 8.338], [3.448, 2.837, 9.083], [7.683, 5.137, 8.744], [2.278, 7.956, 16.785], [4.848, 4.446, 7.466], [6.923, 8.059, 5.988], [3.56, 4.6, 5.213], [9.792, 6.884, 9.332], [4.452, 2.94, 11.556], [0.083, 6.417, 7.977], [1.481, 10.314, 9.447], [8.781, 2.547, 7.938], [6.915, 8.905, 10.949], [2.688, 4.651, 12.391], [3.134, 4.7, 13.985], [9.803, 9.107, 12.387], [0.452, 0.403, 5.81], [4.753, 0.451, 13.058], [10.4, 6.648, 6.367], [6.131, 1.59, 6.491], [0.233, 7.229, 10.575], [3.345, 6.346, 14.209], [1.228, 3.154, 5.416], [4.544, 9.818, 14.195], [7.602, 1.926, 7.05], [0.953, 1.858, 6.377], [8.759, 8.081, 9.062], [5.069, 4.354, 5.859], [7.154, 3.775, 12.357], [3.14, 9.02, 13.865], [9.478, 1.838, 11.917], [2.431, 1.623, 6.986], [10.278, 2.245, 7.431], [0.553, 8.394, 11.671], [9.541, 1.253, 10.445], [3.51, 1.493, 8.178], [5.62, 2.829, 5.539], [5.017, 1.381, 7.644], [2.361, 7.631, 14.021], [6.658, 5.129, 11.589], [8.871, 6.285, 5.88], [3.956, 4.457, 11.35], [0.666, 1.118, 10.006], [7.275, 6.494, 6.222], [5.11, 5.483, 11.914], [0.188, 4.512, 15.044], [2.263, 4.556, 7.476], [8.531, 4.134, 7.806], [8.754, 10.432, 9.949], [10.399, 9.663, 6.743], [6.222, 5.468, 5.467], [3.064, 0.186, 8.988], [9.987, 5.821, 14.326], [7.186, 9.444, 6.803], [5.955, 8.857, 17.557], [4.05, 10.224, 23.775], [3.859, 6.651, 20.091], [9.263, 8.328, 19.581], [9.286, 2.578, 21.774], [7.546, 7.784, 23.73], [7.552, 10.227, 23.778], [5.797, 3.825, 23.358], [5.807, 2.154, 19.528], [7.548, 1.167, 22.252], [9.215, 1.522, 17.899], [7.552, 1.348, 20.202], [4.047, 2.531, 23.725], [9.265, 6.908, 15.914], [4.052, 6.412, 22.252], [9.299, 0.048, 21.964], [2.023, 4.23, 18.782], [4.046, 4.975, 23.783], [0.553, 9.345, 19.87], [2.292, 2.571, 21.772], [0.552, 4.971, 23.787], [9.294, 7.825, 21.772], [5.801, 0.048, 21.96], [7.18, 3.559, 18.884], [7.671, 6.627, 20.094], [5.668, 1.008, 17.924], [2.52, 2.384, 19.532], [7.621, 5.9, 16.43], [9.492, 4.425, 19.248], [5.801, 9.076, 23.35], [5.795, 2.575, 21.769], [3.899, 5.35, 18.462], [7.547, 4.976, 23.787], [9.072, 2.478, 19.568], [7.598, 1.093, 14.49], [0.542, 2.529, 23.728], [9.296, 3.826, 23.362], [5.878, 8.068, 19.554], [5.8, 5.296, 21.968], [4.051, 1.252, 20.194], [7.549, 6.415, 22.257], [5.832, 6.307, 18.42], [1.396, 7.538, 12.765], [2.302, 9.073, 23.35], [0.553, 6.409, 22.255], [4.243, 10.155, 17.564], [4.24, 5.487, 16.604], [2.308, 7.82, 21.765], [7.541, 2.533, 23.73], [4.056, 7.782, 23.723], [9.3, 5.299, 21.975], [2.201, 8.196, 19.745], [4.048, 1.162, 22.25], [0.488, 5.445, 18.524], [0.636, 6.711, 20.11], [7.5, 9.153, 19.79], [0.556, 1.69, 19.852], [0.557, 7.78, 23.722], [2.565, 1.234, 17.902], [2.3, 5.293, 21.965], [9.3, 9.078, 23.355], [9.397, 6.816, 18.066], [9.458, 9.347, 17.767], [0.55, 10.22, 23.781], [7.702, 5.434, 18.47], [0.354, 0.284, 17.866], [4.26, 0.2, 15.578], [2.297, 0.045, 21.961], [0.548, 1.161, 22.255], [2.298, 3.825, 23.358], [2.13, 6.803, 17.964], [5.801, 7.824, 21.765], [9.96, 1.082, 13.973], [5.631, 7.087, 16.064], [8.316, 8.317, 15.086], [4.029, 9.116, 19.388], [1.565, 1.36, 13.466], [5.969, 2.287, 13.456], [2.462, 1.828, 15.375], [0.014, 4.975, 16.602], [2.935, 1.243, 11.852], [7.626, 8.366, 12.879], [9.919, 3.266, 14.427], [1.403, 7.657, 15.447], [0.479, 0.684, 15.98], [7.632, 6.278, 12.192], [9.314, 4.265, 12.393], [7.63, 0.006, 16.625], [4.254, 3.607, 14.352], [4.369, 3.561, 19.174]]}, "structure_after_r2SCAN": {"cell_angstrom": [10.5, 10.5, 29.0], "elements": "O O O O O O Si O O O O Si O Si O O O O O O Si Si O O O Si O O Si Si O O Si O O O Si Si O O O Si O Si O Si O O O O O Si Si Si O O Si Si O Si O Si O Si O O O Si O O O Si O O O Hf O O O Hf Hf Hf O O O Hf Hf O O O O O O O O O O O Hf O O Hf O Hf O Hf O O Hf Hf O O Hf O O Hf Hf Hf O O O O O Hf Hf Hf O O O O O O Hf O O O Hf Hf O O Hf Hf O O Y Y O O O Y Ca O Ca Y O O O O Ca Ca O O", "tags": "100011010110110101000100011010111101001101001011100110001101101100100010121122221211212212122221111112212112212121122112222121111212211211122212111111111111111111", "positions_angstrom": [[5.977, 8.571, 14.148], [0.661, 9.747, 8.188], [6.392, 0.08, 5.924], [7.056, 6.276, 7.813], [2.041, 4.074, 14.8], [6.68, 4.748, 9.953], [3.548, 4.322, 8.435], [1.683, 9.34, 10.72], [1.014, 5.761, 5.566], [8.938, 5.591, 9.745], [2.291, 9.159, 17.483], [2.032, 4.522, 5.864], [4.138, 8.119, 16.244], [7.713, 9.194, 9.593], [0.21, 8.219, 6.07], [8.804, 2.353, 9.519], [8.786, 9.761, 6.913], [3.666, 5.095, 9.846], [6.623, 9.384, 8.338], [3.448, 2.837, 9.083], [7.683, 5.137, 8.744], [2.619, 7.866, 16.582], [4.848, 4.446, 7.466], [6.923, 8.059, 5.988], [3.56, 4.6, 5.213], [9.793, 6.879, 9.32], [4.692, 2.864, 11.392], [0.083, 6.417, 7.977], [1.495, 10.302, 9.431], [8.781, 2.547, 7.938], [6.969, 8.862, 10.937], [2.833, 4.428, 12.313], [3.342, 4.504, 13.884], [10.008, 9.128, 12.38], [0.452, 0.403, 5.81], [5.011, 0.306, 12.861], [10.4, 6.648, 6.367], [6.131, 1.59, 6.491], [0.242, 7.224, 10.553], [3.501, 6.155, 14.063], [1.228, 3.154, 5.416], [4.794, 9.675, 13.998], [7.602, 1.926, 7.05], [0.953, 1.858, 6.377], [8.766, 8.07, 9.022], [5.069, 4.354, 5.859], [7.296, 3.753, 12.359], [3.426, 8.835, 13.655], [9.504, 1.768, 11.885], [2.431, 1.623, 6.986], [10.278, 2.245, 7.431], [0.696, 8.355, 11.624], [9.56, 1.221, 10.404], [3.51, 1.493, 8.178], [5.62, 2.829, 5.539], [5.017, 1.381, 7.644], [2.6, 7.478, 13.844], [6.766, 5.097, 11.603], [8.871, 6.285, 5.88], [4.117, 4.36, 11.282], [0.677, 1.096, 9.979], [7.275, 6.494, 6.222], [5.208, 5.41, 11.927], [0.43, 4.334, 14.908], [2.263, 4.556, 7.476], [8.531, 4.134, 7.806], [8.767, 10.41, 9.908], [10.399, 9.663, 6.743], [6.222, 5.468, 5.467], [3.064, 0.186, 8.988], [10.299, 5.658, 14.152], [7.186, 9.444, 6.803], [6.291, 8.789, 17.346], [4.418, 10.163, 23.534], [4.228, 6.571, 19.85], [9.633, 8.236, 19.363], [9.655, 2.516, 21.532], [7.915, 7.723, 23.488], [7.92, 10.166, 23.537], [6.166, 3.764, 23.116], [6.171, 2.082, 19.277], [7.917, 1.105, 22.012], [9.582, 1.445, 17.676], [7.909, 1.276, 19.96], [4.416, 2.47, 23.484], [9.632, 6.825, 15.721], [4.421, 6.35, 22.011], [9.668, -0.014, 21.723], [2.384, 4.141, 18.526], [4.415, 4.913, 23.542], [0.925, 9.268, 19.65], [2.661, 2.51, 21.531], [0.921, 4.91, 23.546], [9.663, 7.764, 21.531], [6.17, -0.013, 21.719], [7.552, 3.47, 18.625], [8.041, 6.548, 19.859], [6.003, 0.938, 17.675], [2.885, 2.314, 19.294], [7.988, 5.805, 16.227], [9.851, 4.358, 19.075], [6.17, 9.015, 23.109], [6.164, 2.513, 21.528], [4.258, 5.261, 18.216], [7.916, 4.915, 23.546], [9.429, 2.408, 19.336], [7.828, 0.863, 14.319], [0.911, 2.468, 23.487], [9.665, 3.765, 23.121], [6.241, 7.981, 19.326], [6.169, 5.234, 21.727], [4.42, 1.182, 19.951], [7.918, 6.353, 22.016], [6.2, 6.231, 18.192], [1.572, 7.445, 12.634], [2.671, 9.012, 23.109], [0.922, 6.347, 22.014], [4.579, 10.069, 17.359], [4.653, 5.364, 16.369], [2.677, 7.759, 21.524], [7.91, 2.472, 23.489], [4.425, 7.721, 23.482], [9.669, 5.238, 21.734], [2.568, 8.12, 19.516], [4.417, 1.101, 22.009], [0.843, 5.351, 18.321], [0.996, 6.636, 19.885], [7.866, 9.063, 19.546], [0.918, 1.616, 19.627], [0.926, 7.718, 23.481], [2.906, 1.15, 17.677], [2.669, 5.232, 21.724], [9.668, 9.016, 23.114], [9.777, 6.738, 17.84], [9.83, 9.258, 17.565], [0.919, 10.159, 23.54], [8.076, 5.342, 18.24], [0.71, 0.203, 17.677], [4.515, 0.067, 15.364], [2.666, -0.016, 21.72], [0.917, 1.1, 22.014], [2.667, 3.764, 23.117], [2.482, 6.701, 17.737], [6.17, 7.762, 21.524], [10.241, 0.878, 13.804], [6.026, 7.001, 15.89], [8.597, 8.212, 14.969], [4.392, 9.043, 19.182], [1.8, 1.176, 13.237], [6.246, 2.11, 13.367], [2.731, 1.666, 15.148], [0.246, 4.824, 16.449], [3.233, 1.138, 11.666], [7.81, 8.374, 12.823], [10.152, 3.096, 14.299], [1.672, 7.578, 15.286], [0.807, 0.528, 15.779], [7.738, 6.259, 12.182], [9.468, 4.134, 12.322], [7.966, -0.1, 16.498], [4.453, 3.389, 14.22], [4.73, 3.488, 18.953]]}, "run_times": ["melt and quench of 2 cells with the learned potential PET-MAD, 64 runs (162 atoms): 2,284 to 5,014 s each on 4 vCPUs (AMD EPYC, Intel Xeon).", "r²SCAN relaxation, 128 runs (162 atoms): 101 to 951 s each on 16 vCPUs (AMD EPYC, Intel Xeon).", "HSE06 single point, 4 runs (162 atoms): 421 to 576 s each on 16 vCPUs (AMD EPYC)."]}